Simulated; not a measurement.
{"formula": "PbMgMnBr6", "space_group": "P-31c", "property": "electric field gradients and quadrupole couplings", "method": {"name": "r²SCAN+U+rVV10 (U = 1.7 eV on Mn)", "program": "dft", "known_error": "In our tests on 74 crystals, none a known magnet or with a U, 83 quadrupole couplings lay typically 10% from the measured ones, but small ones can be far off, and in four salts with nearly degenerate d orbitals Fe's Mössbauer splittings were mostly 1.6 to 3 times too large."}, "notes": ["The gradients are for atoms at rest. Vzz is the tensor's principal value of largest size. A coupling is the size of eQVzz/h, for the isotope's tabulated quadrupole moment Q (Stone, IAEA, INDC(NDS)-0833, 2021).", "Spin–orbit coupling is left out, which can move the gradients at and beside Pb. In our tests it moved some heavy elements' by next to nothing, and Bi's in Bi₂Se₃ by over half.", "We haven't compared a gradient at Pb with measurement, so the known error doesn't cover it.", "The gradients are those of the magnetic state, whose order, uneven filling of the orbitals or slight distortion can give a site a gradient or an asymmetry that the structure's symmetry forbids. Where it makes a site's atoms differ, the largest is given. An NQR line leaves out the hyperfine field of that order, which would split it.", "The remaining notes are on the crystal's structure and ground state.", "In our tests on five chlorides and bromides, the gap in r²SCAN with a U was up to 1.5 eV too narrow.", "With spin–orbit coupling a gap in r²SCAN+U+rVV10 is usually too narrow, so it needn't be nearer the real one than the gap without.", "r²SCAN+U+rVV10 can choose the wrong magnetic order, or give one to a crystal that really has none."], "values": {"sites": {"Pb": {"Vzz_1e21_V_per_m2": -1.19, "asymmetry": 0.0}, "Mg": {"Vzz_1e21_V_per_m2": 0.029, "asymmetry": 0.0, "isotope": "25Mg", "quadrupole_coupling_size_MHz": 0.14, "highest_NQR_line_MHz": 0.042}, "Mn": {"Vzz_1e21_V_per_m2": 0.159, "asymmetry": 0.0, "isotope": "55Mn", "quadrupole_coupling_size_MHz": 1.27, "highest_NQR_line_MHz": 0.381}, "Br": {"Vzz_1e21_V_per_m2": -17.4, "asymmetry": 0.59, "Vzz_axis": "at 80° to its shortest bond (to Mg)", "isotope": "79Br", "quadrupole_coupling_size_MHz": 130, "highest_NQR_line_MHz": 68.6}}}, "structure": {"cell": {"a": 6.882, "c": 12.926}, "sites": [["Pb", "2b", 0, 0, 0], ["Mg", "2c", "1/3", "2/3", 0.25], ["Mn", "2d", "2/3", "1/3", 0.25], ["Br", "12i", -0.0019, 0.3619, 0.6322]], "relaxed_in": "r²SCAN+U+rVV10 (U = 1.7 eV on Mn)", "starting_structure": "a calculated one from the Alexandria database"}, "ground_state": {"method": "r²SCAN+U+rVV10", "program": "dft", "energy_above_hull_meV_per_atom": 33, "magnetic_order": "antiferromagnetic"}, "notes_on_the_results": {"notes": ["By Löwdin's projections, Br's p orbital along the axis of Vzz holds 1.95 electrons, and the two across it 1.82 each on average. These counts move charge from anions to cations, so they compare only between sites with like neighbours, and to about 0.03 electron. In our tests an imbalance of under 0.2 electron followed the gradient poorly."]}, "run_times": {"this_property": ["r²SCAN+U+rVV10 single point with electric field gradients (18 atoms, 75 k-points, spin-polarised): 38 s on 16 vCPUs (Intel Xeon).", "r²SCAN+U+rVV10 single point (18 atoms, 75 k-points, spin-polarised): 45 s on 16 vCPUs (Intel Xeon).", "Together these used 22 vCPU-minutes."]}}